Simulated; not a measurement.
{"material": "amorphous SiO₂/largely crystalline HfO₂ with an oxide layer of 75% Tb and 25% Sc", "family": "dipole layers between amorphous silica and largely crystalline hafnia", "design": {"dopant": "Sc", "codopant": "Tb", "share": 75}, "added_cations_1e14_per_cm2": {"Sc": 1.81, "Tb": 5.44}, "method": "Learned potentials made this structure. NEP89 quenched the two films, and PET-MAD relaxed them, and then, with every mass set to 25 u, melted the middle of the stack at 5000 K, held it at 3200 K for 4.5 ps, cooled it to 1400 K in 9 ps and then to 100 K, and relaxed it. r²SCAN in our DFT code at 500 eV (PAW, Γ point, dipole correction) then relaxed it for up to 12 steps, towards 0.12 eV/Å. Atoms tagged 0 stayed where the potentials put them, and those tagged 2 moved as one body. The undoped stacks' and crystalline oxides' values were calculated beforehand in our DFT code, with the same PAW files. A threshold shift is the vacuum step of a blank, which is the same stack with a layer of HfO₂, less this stack's. The learned potential is poor for open 4f shells, so it melted Y in place of Tb, and only the DFT relaxation tells the two apart. There Tb is trivalent, with its 4f electrons held in the core, so their levels are left out of the gap.", "check_against_measurements": "This method missed its check: for six elements, differences between mean shifts were 0.32 V off, where 0.25 was allowed and predicting no change gives 0.44. That supports a large change's direction, and not its size. The other quantities are unchecked. Measured with Sc alone, in other stacks: −0.05 V for a whole film of its oxide, with fixed charge taken out (Adachi et al., ECS Transactions 11(4), 157, 2007). No measured shift was compared for Tb.", "limits": "There is no silicon channel, gate metal or fixed charge, and the layer was put at the interface by hand. The potentials have no explicit long-range electrostatics. PET-MAD's energies favour large dipoles more than r²SCAN's do, so it probably exaggerates differences between layers. The slab's free faces can set its gap. The melt's height is fixed by an assumed volume for each oxide, which the added thickness mostly repeats.", "note": "This is one small glass. Its step scatters from glass to glass by 0.6 to 1.2 V, depending on the layer, so only the mean of many is a prediction. A state's shares are as our DFT code divides it among the atoms, and another division would give other shares.", "caution": "Some of these results are doubtful; see the notes after them.", "zero_of_the_shifts": "The blank only adds HfO₂ to HfO₂, which should shift nothing, yet its vacuum step lies 0.26 ± 0.05 V from that of the stack with no layer, for an unknown cause. So the zero of these shifts is unsure by about that much, and those from the blank were mostly more negative than the measured ones. This layer's mean shift is negative from the blank and positive from the stack with no layer, so the calculation doesn't show which way it moves a threshold.", "threshold_shift_of_all_cells_V": {"mean": -0.254, "standard_error": 0.078, "cells": 127, "mean_from_the_stack_with_no_layer": 0.014}, "r2SCAN": {"vacuum_step_hafnia_less_silica_eV": -1.178, "slab_gap_eV": 4.349, "highest_filled_state_shares": {"Si": 0.0, "O": 0.94, "Hf": 0.03, "Sc": 0.0, "Tb": 0.02}, "lowest_empty_state_shares": {"Si": 0.0, "O": 0.4, "Hf": 0.6, "Sc": 0.0, "Tb": 0.0}, "threshold_shift_V": -0.295, "largest_force_left_eV_per_angstrom": 0.091, "dopants": {"Sc": {"effective_coordination_number": 4.72, "oxygen_bond_angstrom": 2.048, "share_of_its_oxygens_on_Si": 0.64, "share_of_its_oxygens_on_Hf": 0.55}, "Tb": {"effective_coordination_number": 5.57, "oxygen_bond_angstrom": 2.285, "share_of_its_oxygens_on_Si": 0.31, "share_of_its_oxygens_on_Hf": 0.65}}, "Si_O_Si_bridges": 43, "oxygens_on_one_Si": 10, "O_O_bonds": 0}, "structure_from_the_learned_potentials": {"cell_angstrom": [10.5, 10.5, 29.0], "elements": "Si Si O O O O O Si O O Si O O O Si O O O Si O O Si Si O O O O Si O O O O Si O Si O Si O Si O O O O O Si O Si Si Si O O Si Si O O O O O O Si O O O O O Si O Si Si O Si O O O O Hf O Hf Hf Hf O O O O O O Hf Hf Hf O O O Hf Hf Hf O O O O O Hf O O O O Hf Hf O O Hf O Hf O O O Hf Hf O O O Hf Hf O O Hf O Hf Hf O Hf O Hf O O O O O O O O O O O O O O O O Sc O O Sc O O Tb Tb O O O Tb Tb Tb O Tb", "tags": "00011101010000001100100100011011000111101101111110000000010110110001011022212212211211211212211211212222111122221212121212111122212211111111222211111111111111111111", "positions_angstrom": [[7.484, 8.54, 6.18], [7.099, 0.85, 6.168], [1.597, 6.34, 5.837], [5.453, 0.614, 12.532], [4.77, 5.475, 11.787], [7.8, 1.266, 11.47], [4.735, 9.194, 8.846], [1.806, 7.706, 11.194], [6.748, 2.186, 5.302], [10.007, 2.712, 11.473], [2.865, 2.581, 6.304], [6.34, 3.605, 7.412], [8.898, 7.745, 6.226], [1.711, 3.65, 5.868], [1.023, 4.974, 6.479], [5.766, 0.5, 7.068], [8.785, 3.674, 14.846], [9.296, 6.943, 10.84], [5.43, 6.338, 5.943], [4.28, 2.982, 5.664], [5.514, 2.948, 11.284], [6.027, 9.98, 8.318], [9.657, 0.68, 7.998], [9.297, 7.678, 13.578], [5.428, 6.012, 7.558], [2.886, 7.628, 7.794], [1.308, 4.886, 8.081], [7.137, 3.361, 14.956], [1.274, 6.409, 10.383], [9.919, 5.189, 6.287], [6.702, 0.02, 9.679], [4.582, 6.985, 14.074], [6.574, 5.019, 8.195], [10.076, 2.051, 8.793], [5.82, 3.424, 5.871], [1.551, 3.184, 10.01], [6.375, 1.854, 12.115], [9.111, 4.338, 17.897], [3.847, 6.017, 13.011], [6.456, 7.503, 5.513], [4.809, 9.675, 14.832], [9.83, 4.636, 9.704], [7.07, 8.876, 7.728], [0.585, 8.525, 11.873], [5.062, 4.39, 10.633], [6.364, 4.854, 9.773], [9.496, 8.072, 12.04], [4.367, 0.345, 13.733], [8.108, 10.421, 10.485], [3.097, 2.569, 7.904], [2.08, 8.963, 5.708], [1.762, 10.338, 6.538], [2.645, 7.499, 6.189], [8.332, 1.097, 7.188], [2.472, 10.2, 7.982], [7.482, 9.965, 5.368], [10.321, 6.966, 8.238], [2.616, 8.678, 10.204], [4.007, 6.961, 5.5], [10.279, 6.207, 9.753], [4.5, 1.633, 14.738], [2.395, 1.121, 5.784], [9.256, 10.282, 9.315], [3.787, 4.378, 9.614], [0.201, 0.15, 6.868], [9.241, 6.435, 7.116], [7.943, 5.784, 7.808], [10.424, 3.125, 9.996], [3.154, 8.936, 8.716], [8.479, 9.292, 11.572], [2.462, 3.805, 8.86], [5.884, 4.93, 5.215], [5.52, 4.197, 21.768], [5.523, 7.698, 21.762], [8.048, 0.704, 21.962], [0.127, 0.726, 19.717], [8.045, 7.702, 21.959], [4.264, 0.697, 23.345], [5.325, 0.696, 19.608], [9.514, 4.2, 23.357], [2.794, 7.694, 21.952], [6.607, 5.918, 20.138], [3.723, 4.004, 17.517], [0.273, 0.71, 21.764], [1.205, 7.734, 18.102], [1.329, 5.925, 20.07], [4.265, 4.195, 23.351], [10.453, 3.823, 16.329], [5.231, 7.697, 19.743], [5.554, 2.449, 23.725], [3.716, 7.628, 16.844], [0.27, 4.198, 21.774], [9.514, 7.701, 23.346], [0.003, 7.74, 19.648], [10.427, 4.257, 19.726], [3.114, 2.443, 23.78], [1.347, 9.476, 20.131], [1.608, 2.635, 16.047], [0.306, 9.452, 23.708], [4.179, 9.396, 19.528], [1.682, 9.448, 22.241], [0.272, 7.696, 21.764], [2.798, 0.701, 21.955], [3.115, 9.445, 23.766], [6.945, 2.262, 16.165], [0.166, 0.527, 16.056], [7.831, 5.948, 18.365], [6.668, 9.423, 20.077], [8.364, 5.956, 23.779], [9.517, 0.702, 23.349], [5.525, 0.708, 21.766], [1.678, 2.448, 22.254], [6.852, 0.722, 18.208], [5.553, 9.449, 23.713], [1.615, 9.594, 15.856], [6.93, 5.95, 22.251], [2.58, 2.447, 18.264], [8.045, 4.201, 21.971], [9.289, 5.918, 19.9], [3.115, 5.95, 23.777], [7.842, 9.286, 18.106], [6.932, 9.452, 22.249], [1.46, 2.447, 20.101], [1.152, 4.035, 18.133], [7.877, 2.562, 18.209], [6.63, 2.465, 20.069], [4.263, 7.695, 23.341], [1.678, 5.945, 22.253], [8.367, 9.451, 23.777], [5.217, 4.214, 19.611], [0.304, 5.952, 23.725], [6.93, 2.452, 22.256], [6.44, 7.597, 18.174], [9.348, 2.403, 19.698], [9.356, 9.719, 19.485], [0.518, 5.704, 16.036], [6.585, 4.216, 18.155], [6.724, 9.406, 16.407], [7.744, 6.424, 16.285], [4.101, 2.466, 19.693], [8.366, 2.45, 23.785], [5.554, 5.949, 23.717], [0.306, 2.447, 23.728], [2.794, 4.197, 21.968], [9.536, 1.959, 17.065], [9.357, 9.636, 16.602], [2.745, 7.17, 12.428], [2.982, 10.305, 13.194], [9.21, 2.245, 13.149], [5.904, 4.365, 14.982], [1.309, 0.763, 18.041], [5.672, 0.592, 16.297], [10.119, 1.018, 14.248], [7.085, 2.536, 13.445], [2.612, 9.394, 17.911], [3.802, 3.596, 15.285], [4.128, 5.994, 19.439], [4.141, 0.848, 17.703], [3.07, 4.836, 13.741], [2.865, 8.562, 14.428], [9.596, 7.426, 15.77], [5.777, 7.493, 15.89], [9.051, 7.6, 18.15], [2.435, 5.957, 17.94]]}, "structure_after_r2SCAN": {"cell_angstrom": [10.5, 10.5, 29.0], "elements": "Si Si O O O O O Si O O Si O O O Si O O O Si O O Si Si O O O O Si O O O O Si O Si O Si O Si O O O O O Si O Si Si Si O O Si Si O O O O O O Si O O O O O Si O Si Si O Si O O O O Hf O Hf Hf Hf O O O O O O Hf Hf Hf O O O Hf Hf Hf O O O O O Hf O O O O Hf Hf O O Hf O Hf O O O Hf Hf O O O Hf Hf O O Hf O Hf Hf O Hf O Hf O O O O O O O O O O O O O O O O Sc O O Sc O O Tb Tb O O O Tb Tb Tb O Tb", "tags": "00011101010000001100100100011011000111101101111110000000010110110001011022212212211211211212211211212222111122221212121212111122212211111111222211111111111111111111", "positions_angstrom": [[7.484, 8.54, 6.18], [7.099, 0.85, 6.168], [1.597, 6.34, 5.837], [5.386, 0.528, 12.308], [4.726, 5.42, 11.717], [7.779, 1.28, 11.392], [4.735, 9.194, 8.846], [1.729, 7.696, 11.118], [6.748, 2.186, 5.302], [10.01, 2.757, 11.442], [2.865, 2.581, 6.304], [6.34, 3.605, 7.412], [8.898, 7.745, 6.226], [1.711, 3.65, 5.868], [1.023, 4.974, 6.479], [5.766, 0.5, 7.068], [8.608, 3.68, 14.654], [9.222, 6.916, 10.774], [5.43, 6.338, 5.943], [4.28, 2.982, 5.664], [5.43, 2.88, 11.102], [6.027, 9.98, 8.318], [9.657, 0.68, 7.998], [9.218, 7.642, 13.488], [5.428, 6.012, 7.558], [2.886, 7.628, 7.794], [1.308, 4.886, 8.081], [6.965, 3.371, 14.753], [1.224, 6.381, 10.337], [9.919, 5.189, 6.287], [6.698, 0.05, 9.652], [4.447, 6.904, 13.932], [6.574, 5.019, 8.195], [10.076, 2.051, 8.793], [5.82, 3.424, 5.871], [1.56, 3.201, 10.002], [6.284, 1.802, 11.948], [8.915, 4.316, 17.633], [3.725, 5.942, 12.877], [6.456, 7.503, 5.513], [4.68, 9.628, 14.589], [9.802, 4.618, 9.639], [7.07, 8.876, 7.728], [0.504, 8.508, 11.787], [5.035, 4.37, 10.548], [6.375, 4.856, 9.768], [9.422, 8.045, 11.966], [4.248, 0.271, 13.467], [8.102, 10.416, 10.446], [3.097, 2.569, 7.904], [2.08, 8.963, 5.708], [1.762, 10.338, 6.538], [2.645, 7.499, 6.189], [8.332, 1.097, 7.188], [2.472, 10.2, 7.982], [7.482, 9.965, 5.368], [10.321, 6.966, 8.238], [2.574, 8.679, 10.181], [4.007, 6.961, 5.5], [10.235, 6.183, 9.723], [4.369, 1.578, 14.45], [2.395, 1.121, 5.784], [9.26, 10.264, 9.298], [3.786, 4.428, 9.518], [0.201, 0.15, 6.868], [9.241, 6.435, 7.116], [7.943, 5.784, 7.808], [10.436, 3.136, 9.968], [3.154, 8.936, 8.716], [8.406, 9.27, 11.52], [2.452, 3.813, 8.836], [5.884, 4.93, 5.215], [5.268, 4.166, 21.473], [5.27, 7.666, 21.466], [7.795, 0.673, 21.667], [-0.116, 0.71, 19.431], [7.792, 7.671, 21.664], [4.011, 0.666, 23.05], [5.09, 0.671, 19.327], [9.261, 4.168, 23.062], [2.541, 7.663, 21.657], [6.358, 5.892, 19.846], [3.563, 3.964, 17.341], [0.02, 0.679, 21.469], [0.897, 7.702, 17.752], [1.094, 5.914, 19.759], [4.012, 4.164, 23.056], [10.29, 3.781, 16.094], [4.998, 7.651, 19.454], [5.301, 2.418, 23.43], [3.505, 7.638, 16.57], [0.017, 4.166, 21.479], [9.261, 7.669, 23.051], [-0.224, 7.716, 19.373], [10.198, 4.234, 19.445], [2.862, 2.412, 23.485], [1.124, 9.429, 19.821], [1.462, 2.598, 15.818], [0.053, 9.421, 23.413], [3.966, 9.368, 19.266], [1.429, 9.417, 21.946], [0.019, 7.665, 21.468], [2.545, 0.669, 21.66], [2.862, 9.414, 23.471], [6.768, 2.247, 15.93], [-0.021, 0.491, 15.839], [7.619, 5.915, 18.1], [6.444, 9.389, 19.789], [8.111, 5.924, 23.484], [9.264, 0.67, 23.053], [5.272, 0.676, 21.471], [1.425, 2.416, 21.959], [6.629, 0.706, 17.942], [5.3, 9.417, 23.418], [1.374, 9.529, 15.601], [6.677, 5.919, 21.955], [2.372, 2.401, 18.027], [7.792, 4.17, 21.676], [9.055, 5.88, 19.64], [2.862, 5.919, 23.481], [7.612, 9.272, 17.888], [6.68, 9.421, 21.954], [1.231, 2.403, 19.825], [0.954, 3.979, 17.879], [7.658, 2.542, 17.951], [6.397, 2.448, 19.772], [4.01, 7.664, 23.045], [1.425, 5.914, 21.958], [8.114, 9.42, 23.482], [4.967, 4.187, 19.296], [0.051, 5.921, 23.43], [6.677, 2.42, 21.961], [6.219, 7.563, 17.891], [9.119, 2.379, 19.44], [9.126, 9.705, 19.258], [0.443, 5.64, 15.828], [6.377, 4.194, 17.875], [6.597, 9.409, 16.141], [7.642, 6.407, 16.051], [3.872, 2.415, 19.46], [8.113, 2.419, 23.489], [5.301, 5.918, 23.422], [0.053, 2.416, 23.432], [2.541, 4.165, 21.673], [9.368, 1.945, 16.84], [9.188, 9.642, 16.436], [2.647, 7.114, 12.324], [2.866, 10.226, 12.94], [9.044, 2.266, 12.994], [5.73, 4.366, 14.786], [1.106, 0.734, 17.774], [5.502, 0.558, 16.038], [9.949, 1.018, 14.045], [6.915, 2.529, 13.276], [2.38, 9.351, 17.68], [3.632, 3.513, 15.09], [3.887, 5.979, 19.157], [3.936, 0.831, 17.425], [2.908, 4.757, 13.545], [2.73, 8.499, 14.268], [9.561, 7.445, 15.67], [5.688, 7.474, 15.637], [8.803, 7.596, 17.948], [2.199, 5.928, 17.626]]}, "notes_on_the_results": {"known_limit": "Where our DFT code holds a lanthanide's 4f shell in the core, it uses pslibrary's PAW files with an added f projector. That projector was set by agreement with VASP, so a repeat in VASP isn't wholly independent. "}, "run_times": ["melt and quench of 2 cells with the learned potential PET-MAD, 64 runs (164 atoms): 1,965 to 4,419 s each on 4 vCPUs (AMD EPYC, Intel Xeon).", "r²SCAN relaxation in our DFT code, 128 runs (164 atoms): 109 to 863 s each on 16 vCPUs (AMD EPYC, Intel Xeon).", "HSE06 single point in our DFT code, 4 runs (164 atoms): 542 to 845 s each on 16 vCPUs (AMD EPYC, Intel Xeon)."]}